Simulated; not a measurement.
{"formula": "Ba2LaTaO6", "space_group": "C2/m", "property": "point defect", "of": {"defect": "La on Ba's site"}, "method": {"name": "HSE06 supercell at one k-point, with the atoms held where r²SCAN left them after a search in PBEsol, and corrected for its size", "program": "VASP 6.6.1, with our DFT code for the band gap and the permittivities, and pydefect 0.10.1 for the correction"}, "notes": ["Charges from +1 to −1 were calculated, in a supercell of 60 atoms whose images lie 10.5 Å apart. There, at one mean-value k-point, away from Γ, VASP relaxed eleven defect structures with PBEsol, and then, with r²SCAN, the best at each charge that the defect held. A relaxation stops, often at its first step in the second functional, once it is predicted to gain under 4 meV more in the first or 8 meV in the second, and that gain is counted. One that runs out of steps may have up to 50 meV left. The size correction (after Kumagai and Oba) uses a static permittivity of 30 to 48 by axis.", "Where La has a partly filled d or f shell, its levels are less sure, since its structures and spins come from semilocal functionals, and a hybrid too can misplace such a shell.", "Only the nearest neighbours are listed, so longer bonds may be left out.", "In such a compound of Ta, HSE06's gap may be too wide as well as too narrow, and the levels' depths err with it.", "The remaining notes are on the crystal's structure and ground state.", "In a wide-gap oxide of Ti, V, Nb, Ta, Mo or W, the gap in r²SCAN is typically 0 to 15% below the measured edge of absorption, by our tests."], "caution": "Some of these results are doubtful; see the notes after them.", "structure": {"cell": {"a": 10.533, "b": 6.094, "c": 6.169, "beta": 125.14}, "sites": [["Ba", "4i", 0.2479, 0, 0.7412], ["La", "2a", 0, 0, 0], ["Ta", "2d", 0, 0.5, 0.5], ["O", "4i", 0.2738, 0, 0.2023], ["O", "8j", 0.0394, 0.269, 0.3145]], "relaxed_in": "r²SCAN", "starting_structure": "a calculated one from the Materials Project"}, "values": {"host_band_gap_eV": 5.1, "stable_charges": null, "transition_levels": [{"charges": "+1/0", "above_valence_band_eV": null, "below_conduction_band_eV": null}]}, "ground_state": {"method": "r²SCAN", "program": "our DFT code", "energy_above_hull_meV_per_atom": 0, "magnetic_order": "none"}, "notes_on_the_results": {"notes": ["VASP then ran HSE06 on two of the defect's structures and on the perfect cell, with the atoms held. Those are the states that were stable in r²SCAN or might become so, with any other spin that lay lowest in PBEsol but that neither of the two could hold, and the hybrid hasn't tested any other charge. The valence-band top is the perfect cell's highest level, moved by r²SCAN's step from its k-point to the true top, and the gap of 5.1 eV is HSE06's by our DFT code. These values leave out spin–orbit coupling, which hardly changes the ground state's gap.", "The study in r²SCAN has these doubts. At a charge of 0 the electron settles on La, whose empty 4f levels r²SCAN puts too low, so that charge's energy and levels aren't settled. The hybrid ran only on its structures, so a level beside a charge of 0 isn't settled here either.", "As the Fermi level rises through the gap, the defect's charge seems to go from +1 to 0. (+1/0) isn't settled: at a charge of 0, the study in r²SCAN, with self-interaction taken out, traps its electron, and the hybrid binds it less than that study does, and by under 0.6 eV if at all, on a structure from that study. It isn't known whether the defect can turn negative.", "Counting from the valence-band top, the study from r²SCAN's energies, in the same gap, has (+1/0) at 4.50 eV. That study's energy at a charge of 0 isn't plain r²SCAN's, whose self-interaction tends to spread a carrier. The trapped electron's energy is taken from its orbital, as calculated in the same structure without that carrier. Not all of that study's levels are settled.", "At a charge of +1, it has 9 O at 2.46 to 3.38 Å, where Ba had 9 O at 2.70 to 3.28 Å.", "With self-interaction taken out, the study in r²SCAN traps an electron 0.59 eV from the conduction-band bottom, at a charge of 0. Methods can differ by half an eV or more on such a carrier, even on one structure.", "These further numbers aren't settled. A state at a charge of 0 isn't counted, since a carrier is bound less than in r²SCAN with its self-interaction taken out. If it is counted, then by HSE06's own states, at +1 and 0, (+1/0) lies 0.72 eV inside the conduction band.", "No starting structure put a second electron into the first one's distortion, so a state with two may lie lower than any here, which would deepen its level or add one."], "on_the_method": {"known_error": "This sort of defect wasn't checked systematically, but donors' levels deeper than 0.1 eV were 0.3 eV from measured ones on average, and anion vacancies' 0.5 eV."}}, "run_times": {"this_property": ["Our DFT code, r²SCAN single point (10 atoms, 60 k-points): 7 s on 4 vCPUs (AMD EPYC).", "Our DFT code, HSE06 single point with band energies (10 atoms, 3×3×3 k-mesh, bands at 8 k-points): 31 s on 16 vCPUs (AMD EPYC).", "Our DFT code, r²SCAN single point with band energies (10 atoms, 5×5×5 k-mesh, bands at 4 k-points): 15 s on 4 vCPUs (Intel Xeon).", "Our DFT code, r²SCAN DFPT Γ-point phonons, permittivity and Born charges with their ground state (10 atoms, 60 k-points, further k-points of its own for the field's response): 18 s on 16 vCPUs (AMD EPYC).", "pydefect, finite-size charge corrections, 19 runs: 2 to 3 s each on 4 vCPUs, summing to 41 s.", "Its runs, timed or not, include those on the perfect crystal, and the semilocal search for the defect's structures."]}}